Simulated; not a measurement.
{"formula": "AuSb2As2", "space_group": "C2/m", "property": "orbital make-up of the electronic states", "method": {"name": "r²SCAN+rVV10, with Löwdin's projections of the states", "program": "our DFT code", "known_error": "In our tests on 61 crystals, our DFT code and VASP agreed within 0.05 eV on a centre and 1 point on a share nine times in ten, but another choice of orbitals often changes a share by 10 to 60% of itself, and typically moves a centre by 0.1 eV, or by 0.3 for an early metal's d and 0.7 for a metal's p."}, "notes": ["Our DFT code projects the states on free atoms' orbitals, made orthogonal by Löwdin's method, and our own script averages over energy, so counts and shares are approximate.", "A shell's centre is the mean energy of the middle 80% of its filled states, over all its element's atoms, and its marks are the means around their 10% and 90% points. Its count includes its share of the bonds, so a formally empty shell has one too.", "Energies are from the Fermi level, and states are counted down to −12 eV, or −17 for Sb 5s, Sb 5p, As 4s and As 4p. A shell may have gaps between its marks, so its centre is a mean and needn't be a level. Weight in a distant band can pull a mark far out, and the centre too.", "Densities of states are of both spins, and are converged to about 5%, except beside narrow peaks and in dips. Those at the Fermi level are averaged over about 0.1 eV, so beside a steep edge they take in its tail.", "The rest of the states lies in shells that aren't named, such as most elements' outer s, or in no orbital, as between the atoms. Most metals' empty p shells aren't projected on, so their neighbours' counts and shares take in part of that weight.", "These states are calculated without spin–orbit coupling, which would split Au 5d and Sb 5p."], "structure": {"cell": {"a": 12.186, "b": 4.008, "c": 5.153, "beta": 110.56}, "sites": [["Au", "2a", 0, 0, 0], ["Sb", "4i", 0.2055, 0, 0.7773], ["As", "4i", 0.4069, 0, 0.6708]], "relaxed_in": "r²SCAN+rVV10", "starting_structure": "a calculated one from the Alexandria database"}, "values": {"filled_shells": {"Au 5d": {"electrons_per_atom": 9.5, "centre_eV": -4.79, "lower_mark_eV": -5.9, "upper_mark_eV": -3.1}, "Sb 5s": {"electrons_per_atom": 1.8, "centre_eV": -9.13, "lower_mark_eV": -12.5, "upper_mark_eV": -3.3}, "Sb 5p": {"electrons_per_atom": 3.0, "centre_eV": -3.55, "lower_mark_eV": null, "upper_mark_eV": -0.9}, "As 4s": {"electrons_per_atom": 1.8, "centre_eV": -10.8, "lower_mark_eV": -12.9, "upper_mark_eV": -4.1}, "As 4p": {"electrons_per_atom": 3.5, "centre_eV": -3.37, "lower_mark_eV": -7.3, "upper_mark_eV": -0.8}}, "states_at_the_fermi_level_per_eV_per_atom": 0.3, "mean_states_per_eV_per_atom_in_ranges_from_the_fermi_level": {"−1.5 to 0 eV": 0.46, "−0.3 to 0 eV": 0.32, "0 to 0.3 eV": 0.31, "0 to 1.5 eV": 0.38}, "shares_at_the_fermi_level_percent": {"As 4p": 41, "Sb 5p": 35, "Sb 5s": 7, "Au 5d": 6, "As 4s": 4, "the rest": 7}, "states_at_the_fermi_level_per_eV_per_atom_of_its_element": {"Au 5d": 0.091, "Sb 5s": 0.05, "Sb 5p": 0.27, "As 4s": 0.029, "As 4p": 0.31}}, "ground_state": {"method": "r²SCAN+rVV10", "program": "our DFT code", "energy_above_hull_meV_per_atom": 100, "magnetic_order": "none"}, "notes_on_the_results": {"notes": ["Part of Sb 5p lies far down, among the s bands, which pull its lower mark down to −9.1 eV, so that isn't given as a value.", "Within 1.5 eV of the Fermi level the density of states, per eV and atom and averaged over about 0.1 eV, is highest (0.60) at the lower end of that range. Within 1.5 eV of the Fermi level it is lowest (0.30) at +0.05 eV.", "The remaining notes are on the crystal's structure and ground state.", "The crystal's relaxation began in space group P-1 with 5 atoms in the primitive cell, and ended within 0.03 Å of the higher symmetry of space group C2/m."]}, "run_times": {"this_property": ["Our DFT code, r²SCAN+rVV10 single point with density of states (5 atoms, 432 k-points, 2,856-point k-mesh for the density of states): 60 s on 16 vCPUs (Intel Xeon)."]}}